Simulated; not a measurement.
{"formula": "MgHf(SO4)3", "space_group": "R3c", "property": "large polarons", "method": {"name": "r²SCAN, by Fröhlich's model and Feynman's solution of it, from the band masses, the Born charges and the vibrations at Γ", "program": "dft", "known_error": "In our tests on six simple semiconductors and halides, the electrons' coupling lay within 20% of the value that follows from measurements in five (listed by Devreese, arXiv:cond-mat/0004497) and was half of it in CuCl (whose measured phonon we took from memory), and holes, edges of d or f bands and compounds of Pb, Bi or Po weren't tested."}, "notes": ["Spin–orbit coupling is left out. Where an edge is made of the levels of Hf, other than s levels, it can change that carrier's mass severalfold, and the other values change with the mass.", "Masses are in electron masses, at the polar phonons' energy from each band edge, and α is the Fröhlich coupling. The model leaves out short-range forces, which can trap a carrier whatever its α.", "Here k is in the reciprocal vectors of the cell that is given.", "The remaining notes are on the crystal's structure and ground state.", "The gap in r²SCAN is typically 20 to 30% too narrow, by our tests."], "caution": "Some of these results are doubtful; see the notes after them.", "values": {"electron_frohlich_coupling": null, "electron_polaron_binding_meV": null, "electron_polaron_mass_m_e": null, "hole_frohlich_coupling": null, "hole_polaron_binding_meV": null, "hole_polaron_mass_m_e": null, "mean_longitudinal_polar_phonon_meV": null}, "structure": {"cell": {"a": 8.717, "c": 22.46}, "sites": [["Mg", "6a", 0, 0, -0.0011], ["Hf", "6a", 0, 0, 0.2108], ["S", "18b", 0.0083, 0.2911, 0.1027], ["O", "18b", 0.0287, 0.206, 0.7625], ["O", "18b", 0.031, 0.2067, 0.0508], ["O", "18b", 0.1567, 0.4627, 0.8233], ["O", "18b", 0.1581, 0.4649, 0.1128]], "relaxed_in": "r²SCAN", "starting_structure": "a calculated one from the Materials Project"}, "ground_state": {"method": "r²SCAN", "program": "dft", "energy_above_hull_meV_per_atom": 0, "magnetic_order": "none"}, "notes_on_the_results": {"notes": ["A vibration at Γ is imaginary, at 34i cm⁻¹, so the crystal would distort. That vibration's kinetic energy is 99% O.", "ε∞ is 2.48. What follows is for the undistorted crystal, and leaves out any vibration that stays imaginary with the long wave's own field. By the others, 1/ε∞ − 1/ε₀, as a mean over directions, is 0.255. The longitudinal polar modes that screen most lie between 26 and 166 meV. One mean stands for them only roughly. Of all this, only ε∞ counts as a value.", "Electrons, at the zone-boundary point k = (0, 0.5, 1): the conductivity mass is 2.9, and α uses ⟨√m⟩² = 3.9. Summed over the polar modes, α is 7.67, and with a mean phonon of 68 meV the length √(ħ/2mω) is 3.8 Å. The polaron is bound by 619 meV, and its mass is 300. With the band's anisotropy, the coupling is taken to add to the polaron's mass as α = 9.88 would in a round band. By direction and band, the masses run from about 1.9 to 20 or more, so one mass stands for them only roughly. The polaron's binding and mass are unsure, since so strongly coupled a carrier may well trap itself and hop, which a large polaron's model doesn't describe. None of these numbers for the electrons counts as a value, since the crystal would distort, and since in r²SCAN another valley at Γ, or a flat stretch of the band, lies within 0.05 eV of their edge, and the model leaves that out.", "Holes, at Γ: the conductivity mass is 4.8, and α uses ⟨√m⟩² = 4.9. Summed over the polar modes, α is 8.59, and with a mean phonon of 68 meV the length √(ħ/2mω) is 3.4 Å. The polaron is bound by 726 meV, and its mass is 310. The polaron's binding and mass are unsure, since so strongly coupled a carrier may well trap itself and hop, which a large polaron's model doesn't describe. None of these numbers for the holes counts as a value, since the crystal would distort."]}, "run_times": {"this_property": ["r²SCAN DFPT Γ-point phonons, permittivity and Born charges with their ground state (34 atoms, 25 k-points, further k-points of its own for the field's response): 2.4 min on 16 vCPUs (Intel Xeon).", "r²SCAN single point with band energies, 2 runs (34 atoms, 25 k-points): 57 s (bands at 56 k-points) and 63 s (bands at 98 k-points) on 16 vCPUs (Intel Xeon).", "r²SCAN single point with band energies, 2 runs (34 atoms, 25 k-points, bands at 3 k-points): 23 to 25 s each on 4 vCPUs (Intel Xeon).", "Together these used 74 vCPU-minutes."]}}